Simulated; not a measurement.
{"formula": "C", "space_group": "Fd-3m", "property": "relaxed structure and ground state", "method": {"name": "PBE", "program": "VASP 6.6.1", "in_general": "The crystal is relaxed with density functional theory in VASP, a plane-wave PAW code, using PBE, a GGA functional, with spin. DFT starts from a learned potential's guess (PET-MAD or PET-OMat) where that lies near the starting structure, and from the starting structure too where the guess goes far. A few collinear magnetic orders are tried wherever a moment survives, and the relaxation keeps the starting symmetry unless such an order lowers it. All this is at 0 K, for perfectly ordered crystals, without zero-point energy, spin–orbit coupling, a Hubbard U or long-range dispersion forces. VASP gives the energies, forces and stresses, and our own optimiser moves the atoms and the cell, with the stress corrected for the finite cutoff."}, "values": {"volume_Å3_per_atom": 5.69, "density_g_per_cm3": 3.5, "formation_energy_eV_per_atom": 0.136, "band_gap_eV": 4.12, "least_direct_gap_eV": 5.59, "magnetic_order": "none"}, "structure": {"origin_choice": 2, "cell": {"a": 3.571}, "sites": [["C", "8a", 0.125, 0.125, 0.125]], "relaxed_in": "PBE", "starting_structure": "a measured one from the Crystallography Open Database", "before_relaxation": {"space_group": "Fd-3m", "origin_choice": 2, "cell": {"a": 3.567}, "sites": [["C", "8a", 0.125, 0.125, 0.125]]}}, "measured": ["Measured at 293 K: a = 3.567 Å (Houben et al., Journal of Applied Crystallography, 2023; COD 2300702). The relaxed volume is 0.3% larger."], "notes_on_the_results": {"notes": ["Relaxed C: space group Fd-3m, 2 atoms in the primitive cell, 5.69 Å³ per atom, 3.50 g/cm³", "Neighbours: C has 4 C at 1.55 Å.", "Formation energy: 0.136 eV per atom, from graphite (space group P6_3/mmc).", "Magnetism: no moments survive from a start with parallel spins.", "Band gap (PBE): 4.12 eV, indirect, from Γ to a point near k = (0.73, 0, 0). The least direct gap is 5.59 eV, at Γ. Here k is in the reciprocal axes of the conventional cell."]}, "run_times": {"this_calculation": ["VASP, PBE single point, 2 runs (2 atoms): 4 s (12×12×12 k-mesh) and 5 s (7×7×7 k-mesh, spin-polarised, light settings) on 16 vCPUs.", "The learned potential PET-OMat, finite-difference Hessian to precondition DFT's relaxation (2 atoms): 9 s on 4 vCPUs (AMD EPYC).", "VASP, PBE relaxation (2 atoms, 7×7×7 k-mesh, 2 steps): 6 s on 16 vCPUs (AMD EPYC).", "VASP, PBE single point with band energies (2 atoms, 9×9×9 k-mesh, bands at 154 k-points): 7 s on 16 vCPUs (AMD EPYC).", "Together these used 6.5 vCPU-minutes."]}}